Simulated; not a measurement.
{"film": "amorphous Ga–Zn oxide (Ga:Zn = 1:2)", "defect": "one H in an oxygen vacancy", "method": "Plane-wave PAW DFT in VASP 6.6.1, with the potentials In_d, Ga_d_GW, Zn, O and H, at 450 eV, in a periodic amorphous cell of about 72 metal atoms, made self-consistent at the one k-point (¼, ¼, ¼). Each run begins with a rough one in PBEsol, which in a charged cell gives a BRMIX warning, as it starts from neutral atoms. Every run is a single point at a structure that r²SCAN relaxed in our DFT code, in a cell that a learned potential had quenched. A defect's structure is a minimum from a search about one site. It needn't be the lowest there, nor its charge the stable one. The cell has one defect for about 100 O, and a uniform background cancels any charge. Its O are matched to the perfect film's by the least movement, which also names any vacant site, and a distance from the defect is from the nearest of that site and its H. r²SCAN and LAK are meta-GGAs, and HSE06 is a screened hybrid. A shift is a core electron's binding energy, as XPS sees it, less its element's mean in the perfect cell. An initial-state shift has no hole, and is that of the depth of r²SCAN's 1s level, for the metals too. A shift with the hole comes from the cost in total energy of taking an electron from one atom's O 1s, In 3d, Ga 2p or Zn 2p shell and out of the cell, while the valence electrons relax, without spin, and the atoms and the other core electrons are held. That cost less the 1s level's depth is set against its mean over eight O, or two atoms of that metal, drawn at random from the perfect cell, and the difference is added to the initial-state shift. A defect's cell is aligned with the perfect one on the levels of the half of the atoms that lie furthest from the defect. The atoms described are any hydroxyl's O, the nearest metal to any H on metal and, where electrons are trapped, the nearby metal or pair of metals whose spheres gain most s electrons in r²SCAN. Beside an H, those must also match the metals that hold the electrons in our DFT code. If that leaves no O or no metal, the most changed one is added, which is that within 4 Å whose 1s level the defect moves most, up or down. In, Ga and Zn count as bonded to O within 2.65, 2.35 and 2.5 Å, and to H within 2.45, 2.2 and 2.25, and H to O within 1.3.", "film's_making": "The film is modelled by 7 cubic, periodic and stoichiometric cells of 156 atoms, with no surface and no hydrogen of their own. A learned potential cooled each from a melt, at 30 K/ps from 1,900 to 700 K, at no pressure. Most compositions were cooled more slowly, but those like this one then tend to crystallise. 1 more of this film's cells was dropped for beginning to crystallise. r²SCAN relaxed the cells to zero pressure, though a cube keeps a shear stress of about 1 GPa, and aged them: it put a vacancy (neutral, and +2) or a proton at each O, or a hydride beside each metal atom, relaxed, undid that and relaxed again, and kept any form that was over 0.04 eV lower with no O–O or metal–metal bond. A wider search can still find lower ones. A sputtered or ALD film isn't made so, and its structure may differ.", "known_errors": "An initial-state shift can have the wrong sign beside a defect: in our first 450 or so defects, r²SCAN's hole added 0.4 to 1.0 eV at a hydroxyl, and took 0.3 to 1.0 eV from a metal with trapped electrons, 0.2 ± 0.1 from a hydride's metal and 0.1 ± 0.2 from an O beside a vacancy. Beside a charged defect that was alone, with no free carriers, the shifts would be roughly 0.2 eV higher for each positive charge and lower for each negative one, which can be 100% of them, and that isn't added. The few drawn atoms leave the zero of the shifts with a hole unsure by about 0.04 eV, or 8% of a shift of 0.5 eV. In five defects' cells, a cutoff of 600 eV or four k-points moved r²SCAN's shifts by at most 0.01 eV, or 2% of their mean size. Between gases, such shifts were within about 5% of those of PySCF with all electrons, though each metal had only two or three gases. No larger cell was tried, and no second code has repeated a film.", "lab_check": "Against hydroxyls' measured O 1s shifts in eight crystalline hydroxides and oxyhydroxides, r²SCAN's were 14% (0.16 eV) off on average, mostly too small, which passes our bar of 25%. LAK's and HSE06's were 12% off. In amorphous InGaZnO₄, ZnGa₂O₄ and ZnAl₂O₄, seven separations of O 1s from a metal's line, less the same in that metal's own oxide, were 92% (0.23 eV) off in r²SCAN, which misses that bar, though the sources themselves scatter by 0.1 to 0.3 eV. The shifts of metal–metal bonds in GaSe and InSe had the right sign and were 33% too small, but are too few for a test. No shift at a vacancy or a hydride was checked.", "series": "XPS shifts: single H atoms in oxygen vacancies in amorphous Ga–Zn oxide (Ga:Zn = 1:2)", "cell": {"name": "cell 1, site 154", "atoms_with_no_defect": "Ga24 Zn48 O84", "side_Å": 12.56, "film's_density_g/cm³": 5.14}, "charge": "−1", "hydrogen_is": "H on metal", "metals_about_the_vacant_site_in_the_perfect_film": "Ga2Zn", "atoms_within_4_Å_of_the_defect_or_described_below,_by_their_numbers_in_this_cell,_xyz_in_Å": "the vacant site: 0.41 0.13 0.34; H 155: 0.00 0.00 0.00; Zn 34: 1.40 -0.98 -0.17; Ga 20: -1.16 0.50 1.11; O 89: 3.02 0.09 0.17; O 81: -2.70 -0.04 0.24; O 107: -0.96 -0.42 2.67; O 142: -1.06 2.33 1.25; O 146: 1.35 -2.48 1.02; Zn 50: -0.36 -2.27 1.98; O 127: 1.79 0.61 3.07; O 141: 2.29 -1.12 -1.92; Ga 14: 3.16 0.94 1.81; O 76: 2.48 2.54 0.88; Ga 13: -2.62 -1.87 -0.32; Zn 31: 0.68 3.37 1.11; O 126: -1.56 -2.47 -1.67; Zn 54: 1.78 0.40 -2.96; Zn 68: 3.20 1.92 -0.83; O 79: -1.39 2.39 -2.25; Zn 28: -1.69 3.12 -0.49; Zn 69: -0.59 -1.67 -3.13; O 119: -2.14 -2.76 1.22; O 122: 1.95 2.24 -2.32; O 92: 0.13 -0.04 -3.94; Zn 29: 0.14 0.08 4.31; Zn 55: 5.32 0.30 2.52", "about_this_form": ["Its H is bonded as at charge +1, and metals nearby trap the two further electrons. Except in Ga-rich films with no In, such forms nearly always lie over their site's form at +1 in HSE06, even with the Fermi level at the conduction edge."], "atoms": [{"line": "O 1s of atom 126", "is": "the most changed O within 4 Å", "neighbours_(and_how_many_O_each_metal_has)": "Ga at 1.81 Å (4 O), Zn at 1.93 Å (4 O), Zn at 1.95 Å (4 O)", "from_the_defect_Å": 3.37, "in_the_perfect_film": "Ga at 1.87 Å (4 O), Zn at 1.99 Å (4 O), Zn at 2.12 Å (4 O), Zn at 2.16 Å (4 O)", "moved_from_there_Å": 0.56, "initial-state_shift_in_r²SCAN_eV": 0.16, "of_which_the_change_from_the_perfect_film_eV": -0.88, "shift_with_the_hole_eV": {"r²SCAN": 0.2, "LAK": 0.23, "HSE06": 0.19}}, {"line": "Ga 2p of atom 20", "is": "the nearest metal to an H on metal", "neighbours": "O at 1.83, 1.84 and 1.84 Å; H at 1.68 Å; nearest metal Zn at 3.01 Å", "from_the_defect_Å": 1.68, "in_the_perfect_film": "O at 1.84, 1.84, 1.85 and 1.87 Å; nearest metal Zn at 2.99 Å", "moved_from_there_Å": 0.17, "initial-state_shift_in_r²SCAN_eV": 0.84, "of_which_the_change_from_the_perfect_film_eV": 0.51, "shift_with_the_hole_eV": {"r²SCAN": 0.67, "LAK": 0.65, "HSE06": 0.74}}, {"line": "Ga 2p of atom 14", "is": "a metal with a share of the trapped electrons", "neighbours": "O at 1.86, 1.89 and 1.97 Å; nearest metal Zn at 2.35 Å", "from_the_defect_Å": 3.22, "in_the_perfect_film": "O at 1.80, 1.86, 1.87 and 1.91 Å; nearest metal Zn at 2.82 Å", "moved_from_there_Å": 1.34, "s_electrons_gained_in_r²SCAN": 0.13, "initial-state_shift_in_r²SCAN_eV": -0.07, "of_which_the_change_from_the_perfect_film_eV": -0.48, "shift_with_the_hole_eV": {"r²SCAN": -0.51, "LAK": -0.54, "HSE06": -0.55}}, {"line": "Zn 2p of atom 55", "is": "a metal with a share of the trapped electrons", "neighbours": "O at 1.98, 2.00 and 2.07 Å; nearest metal Ga at 2.35 Å", "from_the_defect_Å": 5.37, "in_the_perfect_film": "O at 1.87, 1.97, 2.00 and 2.05 Å; nearest metal Ga at 2.65 Å", "moved_from_there_Å": 0.66, "s_electrons_gained_in_r²SCAN": 0.09, "initial-state_shift_in_r²SCAN_eV": 0.55, "of_which_the_change_from_the_perfect_film_eV": 0.34, "shift_with_the_hole_eV": {"r²SCAN": -0.14, "LAK": -0.18, "HSE06": -0.23}}], "other_atoms_within_4_Å": {"columns": "the atom (and its neighbours), its distance from the defect in Å, its initial-state shift in r²SCAN, and the change in that from the perfect film, in eV", "rows": ["Zn 34 (3 O and 1 H, was 4 O) 1.56 0.96 0.26", "O 89 (GaZn3) 2.61 0.06 -0.61", "O 81 (Ga3) 2.71 0.49 0.06", "O 107 (GaZn3) 2.76 0.50 0.17", "O 142 (GaZn3) 2.80 1.05 0.14", "O 146 (Zn4) 2.85 0.35 0.31", "Zn 50 (4 O) 3.00 0.14 0.03", "O 127 (Ga2Zn) 3.09 -0.23 -0.33", "O 141 (GaZn3) 3.19 0.06 -0.48", "O 76 (GaZn3) 3.22 0.33 -0.35", "Ga 13 (4 O) 3.24 0.06 -0.20", "Zn 31 (4 O) 3.34 0.19 -0.10", "Zn 54 (4 O) 3.47 -0.04 -0.10", "Zn 68 (4 O) 3.51 0.27 -0.42", "O 79 (Zn4) 3.56 -0.40 -0.20", "Zn 28 (4 O) 3.58 0.40 0.03", "Zn 69 (4 O) 3.59 -0.04 -0.19", "O 119 (GaZn2) 3.70 -0.03 -0.03", "O 122 (Zn4) 3.73 0.09 -0.01", "O 92 (Zn4) 3.94 0.13 -0.06", "Zn 29 (5 O) 3.98 -0.07 0.10"]}, "initial-state_shifts_in_r²SCAN_of_the_cell's_83_O": {"mean_change_from_the_perfect_film_of_the_13_within_4_Å_eV": -0.17, "greatest_eV": {"here": 1.05, "at_the_same_sites_in_the_perfect_film": 1.04}, "number_over_+0.8_eV": {"here": 1, "at_the_same_sites_in_the_perfect_film": 3}}, "rough_addition_to_the_shifts_beside_the_defect_if_it_were_alone,_with_no_background_or_free_carriers,_as_a_point_charge_in_the_film's_calculated_static_permittivity_eV": -0.26, "mean_seconds_for_one_hole_on_16_vCPUs,_with_the_last_two_starting_from_r²SCAN's_orbitals": {"the start in PBEsol": 207, "r²SCAN": 251, "LAK": 276, "HSE06": 2164}, "run_times": ["r²SCAN ground state, with core levels and field gradients, in VASP, 2 runs (156 atoms): 456 to 458 s each on 16 vCPUs (AMD EPYC, Intel Xeon).", "single points with a core hole in r²SCAN, then LAK, then HSE06, in VASP, 4 runs (156 atoms): 2,204 to 3,743 s each on 16 vCPUs (AMD EPYC, Intel Xeon).", "LAK ground state, with core levels and field gradients, in VASP (156 atoms): 676 s on 16 vCPUs (Intel Xeon).", "HSE06 ground state, with core levels and field gradients, in VASP (156 atoms): 2,966 s on 16 vCPUs (AMD EPYC)."]}